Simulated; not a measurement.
{"formula": "CaPtO3", "space_group": "Cmcm", "property": "the elastic constants, and the bulk, shear and Young's moduli", "method": {"name": "small strains, starting from the crystal as relaxed in revTPSS", "program": "VASP 6.6.1", "run_in": "revTPSS", "as_run": ["VASP strained the relaxed crystal, in revTPSS."], "in_general": "The cell is strained slightly along each independent direction, its atoms are relaxed, and the elastic constants are read from the stresses, in the ground state's own method and magnetic order. The moduli are Hill's means for a dense polycrystal at 0 K. They say how a perfect crystal gives at first, and nothing of when it yields or breaks. Our DFT code, VASP or ABINIT gives the forces and stresses, and our own scripts fit the constants to them. Outside our DFT code they also relax the atoms, and they correct VASP's stress for its cutoff."}, "notes": ["VASP strained the relaxed crystal, in revTPSS."], "structure": {"cell": {"a": 3.154, "b": 9.867, "c": 7.374}, "sites": [["Ca", "4c", 0, 0.2489, 0.25], ["Pt", "4a", 0, 0, 0], ["O", "4c", 0, 0.9164, 0.25], ["O", "8f", 0, 0.3711, 0.5465]], "relaxed_in": "revTPSS", "starting_structure": "a measured one from the Crystallography Open Database"}, "values": {"bulk_modulus_in_GPa": 160, "shear_modulus_in_GPa": 75, "Young's_modulus_in_GPa": 194}, "notes_on_the_results": {"notes": ["Elastic constants in GPa (atoms relaxed under strains of about 1%, x along a and y in the plane of a and b): C₁₁ = 346, C₁₂ = 97.4, C₁₃ = 67.5, C₂₂ = 212, C₂₃ = 126, C₃₃ = 315, C₄₄ = 68.0, C₅₅ = 46.6, C₆₆ = 90.1.", "A polycrystal, by Hill's mean: bulk modulus 160 GPa, shear modulus 74.7 GPa, Young's modulus 194 GPa, Poisson's ratio 0.30."]}, "run_times": {"this_calculation": ["The learned potential PET-OMat, finite-difference Hessian to precondition DFT's relaxation, 7 runs (10 atoms): 8 to 13 s each on 4 vCPUs (AMD EPYC), summing to 80 s.", "VASP, revTPSS relaxation in a fixed cell for the elastic constants, 7 runs (10 atoms, 162 k-points): from 1.7 min (2 steps) to 3.2 min (3 steps) on 16 vCPUs, summing to 19 min.", "Together these used 5.3 vCPU-hours."]}}